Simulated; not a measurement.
{"formula": "PuS2I2", "space_group": "C2/m", "property": "magnetic ground state among collinear orders", "method": {"name": "r²SCAN+rVV10", "program": "dft", "known_error": "On compounds of Ce, Yb and the actinides in our tests, it told rightly whether a magnet has a net moment or is an antiferromagnet in 29 of 41, and gave moments to 30 of 43 that have no magnetic order."}, "notes": ["The moments are spins alone, and a site's is that within a sphere whose radius is about 0.4 of its atom's shortest bond.", "A label such as S1 counts that element's sites, in the structure's order.", "The values with spin–orbit coupling rest on a further run, with no atom moved and the spins started along c. All the others leave it out. A small change in an actinide's spin doesn't show that the coupling matters little.", "A partly filled 5f shell has several states in r²SCAN, and a calculation can end in one that is up to 0.1 eV per atom above the lowest, with another gap and another ranking of the magnetic orders.", "The moments on plutonium are the spins alone, without the orbital moment, which opposes the spin and is usually as large or larger. The real moments on plutonium, and their order, may be quite different, or they may vanish. With five 5f electrons plutonium's real moment is about 1 μB at most, and with six it is zero, so a larger spin here doesn't mean a larger real moment.", "r²SCAN puts the filled 5f levels of plutonium too high and the empty ones too low, so the real gap may be much wider than r²SCAN's, as it was by 1.5 to 2 eV in our tests of three dioxides."], "caution": "Some of these results are doubtful; see the notes after them.", "structure": {"cell": {"a": 7.628, "b": 12.81, "c": 7.48, "beta": 110.29}, "sites": [["Pu", "4g", 0, 0.1444, 0], ["S", "4i", 0.1087, 0, 0.2897], ["S", "4i", 0.2837, 0, 0.1358], ["I", "8j", 0.2472, 0.1842, 0.7482]], "relaxed_in": "r²SCAN+rVV10", "starting_structure": "a calculated one from the Alexandria database"}, "values": {"magnetic_order": "antiferromagnetic", "kind_of_order_is_decided_in_this_method": false, "net_moment_μB_per_formula_unit": 0.0, "site_moments_μB": {"Pu": [4.19, -4.19], "S1": [0.09, -0.09], "S2": [0.09, -0.09], "I": [0.06, -0.06]}, "with_spin_orbit": {"sizes_of_spin_moments_μB": {"Pu": 3.97}}, "without_it_on_the_same_k_points": {"sizes_of_spin_moments_μB": {"Pu": 4.19}}, "list_of_orders": [{"order": "the ground state's order (spins opposed in none of the Pu–Pu pairs at 3.70 Å, none at 4.68 Å, none at 7.45 Å and all at 7.48 Å)", "energy_meV_per_magnetic_atom": -0.6}, {"order": "parallel spins", "energy_meV_per_magnetic_atom": 0}, {"order": "spins opposed in none of the Pu–Pu pairs at 3.70 Å, half at 4.68 Å, half at 7.45 Å and none at 7.48 Å", "energy_meV_per_magnetic_atom": 3.2}, {"order": "spins opposed in none of the Pu–Pu pairs at 3.70 Å, half at 4.68 Å, half at 7.45 Å and all at 7.48 Å", "energy_meV_per_magnetic_atom": 3.5}, {"order": "spins opposed in all of the Pu–Pu pairs at 3.70 Å, none at 4.68 Å, all at 7.45 Å and all at 7.48 Å", "energy_meV_per_magnetic_atom": 15.3}]}, "ground_state": {"method": "r²SCAN+rVV10", "program": "dft", "energy_above_hull_meV_per_atom": 0}, "notes_on_the_results": {"notes": ["By their coarse meshes of k-points, the list's energies can be several meV off.", "The magnetic order is undecided, since the lowest states are too close to rank with confidence. One of them has a net moment of 4.0 μB per formula unit, and the values are for another. Spins are parallel out to 7.45 Å, and opposed in all of the Pu–Pu pairs at 7.48 Å and in half at 7.62 Å. The spins form alternating (001) layers, 7.0 Å apart.", "This is the lowest state found from 18 collinear starts. The list's distances and energies, per Pu, are from rougher runs with fewer k-points, on the structure relaxed from parallel spins. With the full k-points, and relaxed only where that promised a gain, this state lies 0.6 meV per Pu below parallel spins. Relaxing this order promised next to no gain, so its structure is the one to which the parallel start relaxed. The gap depends on the order: in r²SCAN+rVV10 and on the same k-points, another state, with a net moment of 4.0 μB per formula unit, has a gap that is 0.06 eV narrower. The list leaves out further states, from +9.6 up."]}}